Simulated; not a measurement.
{"series": "Exchange of Cl in MoOCl4 with a co-reactant, in the gas", "what_changes": "the co-reactant", "about": "These values are gathered from the members' own records, and the series may have further members that aren't given here. A pair of members is compared in the methods that have both. The methods disagree on it if two put it in opposite orders, each by more than any stated margin, and it's otherwise too close to tell if one is within that margin. Signs are counted likewise. A percentage is null where the mean size is within the margin. Agreement between methods doesn't show that they're right.", "quantities": [{"quantity": "the reaction's enthalpy at 298 K, in kJ/mol", "methods_and_checks": ["Single points, in Gaussian bases, on PBE0-D3(BJ) structures, with shared vibrational and spin–orbit terms. CCSD(T) is in a triple-zeta basis, with MP2's correction to quadruple zeta. A member may never have been made. The check that follows covers only the members that are marked as within it. On 30 measured exchange enthalpies (nearly all the mean, per ligand, of replacing all of a centre's halides, methyls or hydrides with HF or water), ωB97M-V is off by a mean of 5 kJ/mol (11%), and passes the marks that were set beforehand."], "members": [{"member": "H2, which leaves H on the centre and gives H–Cl", "ωB97M-V": 32.7, "PBE0-D3(BJ)": 43.5, "r²SCAN-D4": 63.3, "ωB97M(2)": 47.7, "CCSD(T)": 37.0}, {"member": "SiH4, which leaves H on the centre and gives SiH3–Cl", "ωB97M-V": -41.2, "PBE0-D3(BJ)": -28.3, "r²SCAN-D4": -14.1, "ωB97M(2)": -24.3, "CCSD(T)": -35.7}, {"member": "HF, which leaves F on the centre and gives H–Cl", "ωB97M-V": -17.0, "PBE0-D3(BJ)": -5.7, "r²SCAN-D4": -17.2, "ωB97M(2)": -10.6, "CCSD(T)": -4.9}, {"member": "NH3, which leaves NH2 on the centre and gives H–Cl", "ωB97M-V": 18.5, "PBE0-D3(BJ)": 25.9, "r²SCAN-D4": 30.8, "ωB97M(2)": 18.9, "CCSD(T)": 8.7}, {"member": "H2O, which leaves OH on the centre and gives H–Cl", "ωB97M-V": 1.3, "PBE0-D3(BJ)": 11.1, "r²SCAN-D4": 6.6, "ωB97M(2)": 5.1, "CCSD(T)": 4.8}], "agreement": {"margin": 4.0, "all methods": {"on_each_member's_sign": {"agree": 4, "disagree": 0, "too_close_to_tell": 1}, "on_each_pair's_order": {"agree": 8, "disagree": 0, "too_close_to_tell": 2}}, "PBE0-D3(BJ) against ωB97M-V": {"on_each_member's_sign": {"agree": 4, "disagree": 0, "too_close_to_tell": 1}, "on_each_pair's_order": {"agree": 10, "disagree": 0}, "mean_difference": 10.4, "mean_absolute_difference_as_percent_of_the_mean_size": 47.2, "mean_absolute_difference_in_changes_between_members_as_percent_of_their_mean_size": 6.8}, "r²SCAN-D4 against ωB97M-V": {"on_each_member's_sign": {"agree": 4, "disagree": 0, "too_close_to_tell": 1}, "on_each_pair's_order": {"agree": 9, "disagree": 0, "too_close_to_tell": 1}, "mean_difference": 15.0, "mean_absolute_difference_as_percent_of_the_mean_size": 68.2, "mean_absolute_difference_in_changes_between_members_as_percent_of_their_mean_size": 45.5}, "ωB97M(2) against ωB97M-V": {"on_each_member's_sign": {"agree": 4, "disagree": 0, "too_close_to_tell": 1}, "on_each_pair's_order": {"agree": 10, "disagree": 0}, "mean_difference": 8.5, "mean_absolute_difference_as_percent_of_the_mean_size": 38.4, "mean_absolute_difference_in_changes_between_members_as_percent_of_their_mean_size": 24.1}, "CCSD(T) against ωB97M-V": {"on_each_member's_sign": {"agree": 4, "disagree": 0, "too_close_to_tell": 1}, "on_each_pair's_order": {"agree": 9, "disagree": 0, "too_close_to_tell": 1}, "mean_difference": 3.12, "mean_absolute_difference_as_percent_of_the_mean_size": 31.8, "mean_absolute_difference_in_changes_between_members_as_percent_of_their_mean_size": 25.0}}}, {"quantity": "the saddle point's enthalpy over the separate reactants at 298 K, in kJ/mol", "methods_and_checks": ["Single points, in Gaussian bases, on PBE0-D3(BJ) structures, with shared vibrational and spin–orbit terms. CCSD(T) is in a triple-zeta basis, with MP2's correction to quadruple zeta. A member may never have been made. The check that follows covers only the members that are marked as within it. A check on 9 measured activation energies (of β-hydride elimination from alkyls of B, Al and Ga, and of the decay of SiH4, Si2H6 and GeH4) missed its marks, as only 5 gave a saddle in PBE0. With ωB97M-V added for such saddles, 9 of the same cases give one, and ωB97M-V is off by a mean of 10 kJ/mol (6.3%), and most on Si2H6, whose saddle lies under its products. Its changes between like molecules are 83% off, and too few are clear for a verdict. Any complex of the two reactants isn't calculated here. Where a Lewis acid meets a base such as NH3 or H2O, the barrier from their complex can be higher by 100 kJ/mol or more."], "members": [{"member": "H2, which leaves H on the centre and gives H–Cl", "ωB97M-V": 136.7, "PBE0-D3(BJ)": 122.9, "r²SCAN-D4": 128.5, "ωB97M(2)": 135.0, "CCSD(T)": 132.4}, {"member": "SiH4, which leaves H on the centre and gives SiH3–Cl", "ωB97M-V": 77.0, "PBE0-D3(BJ)": 71.4, "r²SCAN-D4": 79.5, "ωB97M(2)": 74.1, "CCSD(T)": 72.6}, {"member": "HF, which leaves F on the centre and gives H–Cl", "ωB97M-V": 23.8, "PBE0-D3(BJ)": 26.5, "r²SCAN-D4": 11.6, "ωB97M(2)": 22.0, "CCSD(T)": 28.3}, {"member": "NH3, which leaves NH2 on the centre and gives H–Cl", "note": "PBE0-D3(BJ) gave no saddle here that could be followed down to both sides, so for this barrier the structures and vibrations of the saddle and the reactants are ωB97M-V's.", "ωB97M-V": 62.9, "PBE0-D3(BJ)": 56.2, "r²SCAN-D4": 52.7, "ωB97M(2)": 62.6, "CCSD(T)": 60.8}, {"member": "H2O, which leaves OH on the centre and gives H–Cl", "ωB97M-V": 24.9, "PBE0-D3(BJ)": 24.0, "r²SCAN-D4": 14.5, "ωB97M(2)": 22.7, "CCSD(T)": 24.5}], "agreement": {"margin": 4.0, "all methods": {"on_each_member's_sign": {"agree": 5, "disagree": 0}, "on_each_pair's_order": {"agree": 9, "disagree": 0, "too_close_to_tell": 1}}, "PBE0-D3(BJ) against ωB97M-V": {"on_each_member's_sign": {"agree": 5, "disagree": 0}, "on_each_pair's_order": {"agree": 9, "disagree": 0, "too_close_to_tell": 1}, "mean_difference": -4.86, "mean_absolute_difference_as_percent_of_the_mean_size": 9.1, "mean_absolute_difference_in_changes_between_members_as_percent_of_their_mean_size": 14.0}, "r²SCAN-D4 against ωB97M-V": {"on_each_member's_sign": {"agree": 5, "disagree": 0}, "on_each_pair's_order": {"agree": 9, "disagree": 0, "too_close_to_tell": 1}, "mean_difference": -7.7, "mean_absolute_difference_as_percent_of_the_mean_size": 13.4, "mean_absolute_difference_in_changes_between_members_as_percent_of_their_mean_size": 11.4}, "ωB97M(2) against ωB97M-V": {"on_each_member's_sign": {"agree": 5, "disagree": 0}, "on_each_pair's_order": {"agree": 9, "disagree": 0, "too_close_to_tell": 1}, "mean_difference": -1.78, "mean_absolute_difference_as_percent_of_the_mean_size": 2.7, "mean_absolute_difference_in_changes_between_members_as_percent_of_their_mean_size": 2.1}, "CCSD(T) against ωB97M-V": {"on_each_member's_sign": {"agree": 5, "disagree": 0}, "on_each_pair's_order": {"agree": 9, "disagree": 0, "too_close_to_tell": 1}, "mean_difference": -1.34, "mean_absolute_difference_as_percent_of_the_mean_size": 4.8, "mean_absolute_difference_in_changes_between_members_as_percent_of_their_mean_size": 7.8}}}]}